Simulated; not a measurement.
{"material": "amorphous SiO₂/largely crystalline HfO₂ with an oxide layer of 75% Mo and 25% Dy", "family": "dipole layers between amorphous silica and largely crystalline hafnia", "design": {"dopant": "Mo", "codopant": "Dy", "share": 25}, "added_cations_1e14_per_cm2": {"Dy": 1.81, "Mo": 5.44}, "method": "Learned potentials made this structure. NEP89 quenched the two films, and PET-MAD relaxed them, and then, with every mass set to 25 u, melted the middle of the stack at 5000 K, held it at 3200 K for 4.5 ps, cooled it to 1400 K in 9 ps and then to 100 K, and relaxed it. r²SCAN in our DFT code at 500 eV (PAW, Γ point, dipole correction) then relaxed it for up to 12 steps, towards 0.12 eV/Å. Atoms tagged 0 stayed where the potentials put them, and those tagged 2 moved as one body. The undoped stacks' and crystalline oxides' values were calculated beforehand in our DFT code, with the same PAW files. A threshold shift is the vacuum step of a blank, which is the same stack with a layer of HfO₂, less this stack's. The learned potential is poor for open 4f shells, so it melted Y in place of Dy, and only the DFT relaxation tells the two apart. There Dy is trivalent, with its 4f electrons held in the core, so their levels are left out of the gap.", "check_against_measurements": "This method missed its check: for six elements, differences between mean shifts were 0.32 V off, where 0.25 was allowed and predicting no change gives 0.44. That supports a large change's direction, and not its size. The other quantities are unchecked. Measured with Dy alone, in other stacks: about −0.25 V from a 1 nm cap, of which an unknown share reached the interface (Van Elshocht et al., Journal of Vacuum Science and Technology B 27, 209, 2009). No measured shift was compared for Mo.", "limits": "There is no silicon channel, gate metal or fixed charge, and the layer was put at the interface by hand. The potentials have no explicit long-range electrostatics. PET-MAD's energies favour large dipoles more than r²SCAN's do, so it probably exaggerates differences between layers. The slab's free faces can set its gap. The melt's height is fixed by an assumed volume for each oxide, which the added thickness mostly repeats.", "note": "This is one small glass. Its step scatters from glass to glass by 0.6 to 1.2 V, depending on the layer, so only the mean of many is a prediction. A state's shares are as our DFT code divides it among the atoms, and another division would give other shares.", "caution": "Some of these results are doubtful; see the notes after them.", "zero_of_the_shifts": "The blank only adds HfO₂ to HfO₂, which should shift nothing, yet its vacuum step lies 0.26 ± 0.05 V from that of the stack with no layer, for an unknown cause. So the zero of these shifts is unsure by about that much, and those from the blank were mostly more negative than the measured ones. This layer's mean shift is negative from the blank and positive from the stack with no layer, so the calculation doesn't show which way it moves a threshold.", "threshold_shift_of_all_cells_V": {"mean": -0.153, "standard_error": 0.077, "cells": 123, "mean_from_the_stack_with_no_layer": 0.105}, "r2SCAN": {"vacuum_step_hafnia_less_silica_eV": -2.64, "slab_gap_eV": 2.307, "highest_filled_state_shares": {"O": 0.96, "Si": 0.04, "Hf": 0.0, "Mo": 0.0, "Dy": 0.0}, "lowest_empty_state_shares": {"O": 0.37, "Si": 0.0, "Hf": 0.05, "Mo": 0.58, "Dy": 0.0}, "threshold_shift_V": 1.892, "largest_force_left_eV_per_angstrom": 0.057, "dopants": {"Dy": {"effective_coordination_number": 6.11, "oxygen_bond_angstrom": 2.303, "share_of_its_oxygens_on_Si": 0.33, "share_of_its_oxygens_on_Hf": 0.13}, "Mo": {"effective_coordination_number": 4.09, "oxygen_bond_angstrom": 1.794, "share_of_its_oxygens_on_Si": 0.08, "share_of_its_oxygens_on_Hf": 0.46}}, "Si_O_Si_bridges": 47, "oxygens_on_one_Si": 3, "O_O_bonds": 0}, "structure_from_the_learned_potentials": {"cell_angstrom": [10.5, 10.5, 30.0], "elements": "O Si Si O Si Si O O O O O O O O Si Si O Si O O Si O Si O O O O O O O O O Si Si Si Si O Si O O O O O O O O O Si Si Si O O Si O Si Si Si O O Si O Si O O O O O O O O Si O O O O Hf O Hf Hf O O Hf O O Hf O O O O O O O O O Hf O O O O Hf Hf O Hf Hf Hf O O Hf O Hf O O Hf Hf Hf O Hf O Hf Hf O Hf O O O O O O O O O O O O Hf O O Hf O O Hf Hf O O O O Mo O O O Mo O O O O O Mo O O O Mo O O O Mo O Dy O Mo O O O Dy", "tags": "00111101010010011110101010000111100000111001111110000100010111100000100121211221211121122222111212121221122221222221121211111112212111122221121211111111111111111111111111111", "positions_angstrom": [[3.792, 8.636, 7.471], [7.759, 6.128, 5.738], [9.816, 0.983, 9.133], [5.474, 9.351, 12.061], [10.494, 8.723, 8.742], [2.079, 9.657, 10.835], [2.529, 9.743, 5.542], [4.071, 5.176, 9.675], [0.84, 8.974, 7.345], [9.698, 7.32, 8.826], [9.82, 1.981, 7.874], [0.315, 0.647, 5.854], [0.933, 8.816, 10.063], [5.934, 2.507, 5.448], [5.158, 8.145, 8.212], [5.883, 0.383, 11.728], [8.154, 3.556, 11.605], [3.174, 1.109, 8.883], [4.678, 1.429, 11.883], [5.305, 6.587, 7.83], [1.614, 1.902, 11.021], [7.894, 6.068, 7.349], [4.922, 5.332, 11.058], [7.062, 10.428, 5.402], [6.537, 3.038, 9.503], [6.581, 5.103, 5.29], [7.075, 1.338, 7.6], [5.059, 8.904, 5.164], [7.426, 7.683, 5.329], [5.05, 8.278, 9.79], [2.984, 8.577, 11.626], [6.295, 0.527, 10.149], [7.461, 4.154, 10.252], [0.003, 4.905, 5.877], [1.467, 10.311, 6.627], [2.9, 5.617, 5.671], [6.392, 8.9, 7.47], [5.436, 4.038, 5.755], [4.585, 4.103, 12.018], [4.692, 6.723, 11.845], [0.753, 1.023, 9.821], [0.161, 3.307, 5.724], [8.515, 2.015, 5.551], [6.49, 5.356, 10.672], [1.66, 0.381, 11.892], [8.8, 1.515, 10.272], [2.796, 2.318, 9.928], [9.266, 2.397, 11.542], [6.12, 1.576, 8.89], [7.073, 1.446, 5.981], [10.377, 5.223, 7.476], [4.625, 1.343, 8.179], [3.629, 8.592, 5.835], [8.696, 4.811, 9.441], [6.535, 8.962, 5.831], [9.963, 1.967, 6.254], [4.356, 5.309, 8.095], [2.441, 2.589, 12.455], [9.2, 5.596, 5.156], [4.06, 2.714, 12.645], [3.177, 10.275, 9.799], [4.538, 8.244, 11.331], [9.43, 9.958, 8.758], [1.372, 5.433, 5.203], [4.016, 4.548, 5.084], [2.956, 5.472, 7.296], [5.168, 4.098, 7.37], [2.117, 0.875, 7.7], [0.312, 2.859, 11.416], [3.246, 7.139, 5.263], [9.157, 5.873, 8.329], [6.939, 0.75, 12.956], [4.243, 7.477, 24.916], [2.385, 1.945, 19.45], [0.746, 10.292, 24.871], [6.077, 0.097, 20.71], [5.867, 7.207, 19.622], [0.745, 3.672, 23.381], [4.246, 8.923, 23.394], [7.719, 1.32, 21.014], [5.997, 5.087, 22.9], [2.513, 5.262, 20.695], [7.819, 6.458, 20.954], [9.643, 6.785, 19.256], [4.244, 3.671, 23.383], [0.412, 1.265, 20.767], [2.495, 9.382, 19.608], [5.997, 10.337, 22.91], [0.744, 5.037, 24.856], [7.743, 10.291, 24.871], [7.747, 5.038, 24.856], [2.495, 5.086, 22.9], [7.724, 4.008, 21.331], [6.132, 1.585, 18.981], [2.333, 0.404, 20.824], [7.742, 2.233, 24.912], [7.518, 6.98, 17.612], [7.742, 7.478, 24.915], [6.272, 5.61, 15.492], [5.994, 6.333, 24.486], [7.886, 7.886, 19.499], [4.243, 2.231, 24.914], [0.745, 8.925, 23.396], [0.383, 2.588, 19.168], [7.608, 2.966, 19.65], [2.496, 2.557, 23.099], [9.495, 7.81, 23.105], [7.745, 8.924, 23.395], [9.494, 10.337, 22.915], [5.946, 5.539, 20.88], [5.994, 7.81, 23.103], [2.494, 10.338, 22.912], [9.494, 6.332, 24.486], [9.493, 1.09, 24.495], [2.494, 6.333, 24.486], [0.849, 6.503, 21.041], [9.619, 5.377, 20.788], [0.745, 2.234, 24.911], [9.348, 0.037, 20.874], [5.994, 1.086, 24.493], [8.84, 9.761, 16.716], [7.517, 0.493, 17.637], [0.947, 3.852, 17.686], [4.573, 9.105, 21.069], [9.352, 3.967, 19.35], [4.122, 6.463, 21.072], [7.69, 9.174, 21.262], [9.494, 2.558, 23.101], [4.249, 10.289, 24.868], [0.243, 3.799, 14.162], [4.246, 5.037, 24.857], [4.222, 2.638, 17.423], [0.817, 3.929, 20.998], [0.645, 9.27, 21.306], [0.754, 8.04, 19.64], [9.495, 5.086, 22.899], [5.993, 2.558, 23.1], [7.743, 3.672, 23.382], [2.495, 7.812, 23.104], [4.311, 1.143, 20.862], [4.315, 2.767, 19.528], [2.494, 1.088, 24.494], [3.097, 4.347, 18.959], [0.745, 7.478, 24.915], [7.525, 3.997, 17.228], [9.506, 9.288, 19.334], [7.87, 1.628, 14.37], [0.859, 10.213, 15.18], [0.853, 8.536, 17.502], [4.474, 2.656, 14.177], [0.173, 9.981, 16.77], [5.964, 4.168, 19.403], [9.164, 5.901, 15.543], [0.639, 0.864, 17.75], [2.094, 2.415, 15.789], [4.444, 8.519, 18.043], [2.63, 3.592, 16.987], [7.449, 3.286, 14.338], [6.716, 1.223, 15.88], [2.537, 6.922, 19.222], [0.044, 5.576, 14.19], [9.315, 1.583, 12.957], [4.176, 3.905, 21.275], [3.442, 4.8, 16.075], [7.675, 5.62, 16.511], [6.81, 9.665, 18.92], [0.911, 1.744, 13.987], [9.305, 1.488, 15.385], [4.048, 7.981, 19.583], [8.872, 1.546, 18.676], [10.1, 6.208, 12.68], [1.463, 6.342, 14.708], [5.495, 3.426, 15.761]]}, "structure_after_r2SCAN": {"cell_angstrom": [10.5, 10.5, 30.0], "elements": "O Si Si O Si Si O O O O O O O O Si Si O Si O O Si O Si O O O O O O O O O Si Si Si Si O Si O O O O O O O O O Si Si Si O O Si O Si Si Si O O Si O Si O O O O O O O O Si O O O O Hf O Hf Hf O O Hf O O Hf O O O O O O O O O Hf O O O O Hf Hf O Hf Hf Hf O O Hf O Hf O O Hf Hf Hf O Hf O Hf Hf O Hf O O O O O O O O O O O O Hf O O Hf O O Hf Hf O O O O Mo O O O Mo O O O O O Mo O O O Mo O O O Mo O Dy O Mo O O O Dy", "tags": "00111101010010011110101010000111100000111001111110000100010111100000100121211221211121122222111212121221122221222221121211111112212111122221121211111111111111111111111111111", "positions_angstrom": [[3.792, 8.636, 7.471], [7.759, 6.128, 5.738], [9.791, 0.979, 9.124], [5.44, 9.353, 12.054], [10.487, 8.722, 8.731], [2.064, 9.657, 10.83], [2.529, 9.743, 5.542], [4.062, 5.172, 9.676], [0.84, 8.974, 7.345], [9.693, 7.32, 8.83], [9.82, 1.981, 7.874], [0.315, 0.647, 5.854], [0.917, 8.82, 10.059], [5.934, 2.507, 5.448], [5.158, 8.145, 8.212], [5.841, 0.378, 11.696], [8.107, 3.55, 11.6], [3.171, 1.116, 8.876], [4.64, 1.434, 11.818], [5.305, 6.587, 7.83], [1.582, 1.904, 10.998], [7.894, 6.068, 7.349], [4.902, 5.331, 11.06], [7.062, 10.428, 5.402], [6.519, 3.043, 9.501], [6.581, 5.103, 5.29], [7.075, 1.338, 7.6], [5.059, 8.904, 5.164], [7.426, 7.683, 5.329], [5.026, 8.274, 9.79], [2.96, 8.576, 11.627], [6.294, 0.522, 10.134], [7.44, 4.165, 10.242], [0.003, 4.905, 5.877], [1.467, 10.311, 6.627], [2.9, 5.617, 5.671], [6.392, 8.9, 7.47], [5.436, 4.038, 5.755], [4.565, 4.101, 12.026], [4.663, 6.718, 11.849], [0.722, 1.027, 9.822], [0.161, 3.307, 5.724], [8.515, 2.015, 5.551], [6.471, 5.361, 10.68], [1.627, 0.376, 11.885], [8.77, 1.504, 10.264], [2.758, 2.328, 9.903], [9.206, 2.386, 11.538], [6.117, 1.58, 8.881], [7.073, 1.446, 5.981], [10.377, 5.223, 7.476], [4.625, 1.343, 8.179], [3.629, 8.592, 5.835], [8.685, 4.81, 9.442], [6.535, 8.962, 5.831], [9.963, 1.967, 6.254], [4.356, 5.309, 8.095], [2.404, 2.589, 12.418], [9.2, 5.596, 5.156], [4.019, 2.7, 12.604], [3.164, 10.288, 9.806], [4.511, 8.236, 11.326], [9.418, 9.954, 8.751], [1.372, 5.433, 5.203], [4.016, 4.548, 5.084], [2.956, 5.472, 7.296], [5.168, 4.098, 7.37], [2.117, 0.875, 7.7], [0.265, 2.822, 11.461], [3.246, 7.139, 5.263], [9.157, 5.873, 8.329], [6.868, 0.749, 12.949], [3.974, 7.32, 24.813], [2.13, 1.76, 19.318], [0.476, 10.134, 24.768], [5.814, -0.075, 20.605], [5.594, 6.985, 19.469], [0.476, 3.514, 23.278], [3.976, 8.766, 23.291], [7.46, 1.142, 20.937], [5.728, 4.929, 22.796], [2.241, 5.104, 20.595], [7.548, 6.28, 20.842], [9.372, 6.594, 19.14], [3.975, 3.513, 23.28], [0.145, 1.102, 20.643], [2.233, 9.202, 19.515], [5.728, 10.179, 22.806], [0.475, 4.88, 24.753], [7.474, 10.134, 24.767], [7.478, 4.881, 24.753], [2.226, 4.928, 22.797], [7.45, 3.843, 21.238], [5.873, 1.406, 18.92], [2.062, 0.233, 20.705], [7.473, 2.076, 24.809], [7.331, 7.022, 17.415], [7.473, 7.321, 24.811], [6.008, 5.599, 15.364], [5.725, 6.176, 24.383], [7.611, 7.706, 19.386], [3.974, 2.074, 24.811], [0.476, 8.768, 23.293], [0.117, 2.377, 19.002], [7.357, 2.775, 19.587], [2.226, 2.399, 22.996], [9.226, 7.653, 23.001], [7.476, 8.767, 23.292], [9.224, 10.18, 22.811], [5.678, 5.353, 20.768], [5.725, 7.653, 23.0], [2.225, 10.18, 22.808], [9.225, 6.174, 24.383], [9.224, 0.932, 24.392], [2.225, 6.176, 24.383], [0.583, 6.355, 20.921], [9.364, 5.207, 20.681], [0.476, 2.076, 24.808], [9.09, -0.141, 20.766], [5.725, 0.928, 24.39], [8.596, 9.67, 16.567], [7.248, 0.311, 17.541], [0.719, 3.665, 17.569], [4.323, 8.92, 20.942], [9.109, 3.757, 19.279], [3.856, 6.304, 20.969], [7.424, 9.002, 21.161], [9.225, 2.401, 22.997], [3.98, 10.132, 24.765], [0.306, 3.79, 14.236], [3.977, 4.88, 24.753], [4.049, 2.542, 17.342], [0.567, 3.785, 20.944], [0.368, 9.103, 21.191], [0.488, 7.875, 19.498], [9.226, 4.928, 22.795], [5.724, 2.4, 22.997], [7.474, 3.515, 23.278], [2.226, 7.654, 23.001], [4.033, 0.966, 20.768], [4.058, 2.591, 19.436], [2.225, 0.931, 24.391], [2.839, 4.174, 18.874], [0.476, 7.32, 24.812], [7.356, 4.089, 17.093], [9.231, 9.107, 19.222], [7.76, 1.634, 14.367], [0.641, 10.098, 15.05], [0.578, 8.389, 17.363], [4.392, 2.582, 14.144], [-0.07, 9.848, 16.615], [5.729, 3.984, 19.292], [8.92, 5.92, 15.26], [0.373, 0.698, 17.659], [1.962, 2.148, 15.754], [4.164, 8.356, 17.931], [2.413, 3.405, 16.891], [7.334, 3.295, 14.341], [6.554, 1.233, 15.853], [2.278, 6.75, 19.096], [-0.087, 5.529, 14.051], [9.225, 1.591, 12.962], [3.935, 3.747, 21.174], [3.163, 4.63, 15.948], [7.467, 5.66, 16.299], [6.531, 9.487, 18.836], [0.83, 1.692, 13.887], [9.189, 1.474, 15.378], [3.797, 7.794, 19.468], [8.594, 1.357, 18.583], [10.004, 5.918, 12.456], [1.217, 6.504, 14.512], [5.34, 3.407, 15.734]]}, "notes_on_the_results": {"known_limit": "Where our DFT code holds a lanthanide's 4f shell in the core, it uses pslibrary's PAW files with an added f projector. That projector was set by agreement with VASP, so a repeat in VASP isn't wholly independent. "}, "run_times": ["melt and quench of 2 cells with the learned potential PET-MAD, 64 runs (173 atoms): 3,286 to 8,444 s each on 4 vCPUs (AMD EPYC, Intel Xeon).", "r²SCAN relaxation in our DFT code, 126 runs (173 atoms): 131 to 970 s each on 16 vCPUs (AMD EPYC, Intel Xeon).", "HSE06 single point in our DFT code, 4 runs (173 atoms): 811 to 1,374 s each on 16 vCPUs (AMD EPYC, Intel Xeon)."]}